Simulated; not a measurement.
{"formula": "LaCrSnO6", "space_group": "P-31c", "property": "magnetic ground state among collinear orders", "method": {"name": "r²SCAN+U (U = 1 eV on Cr)", "program": "dft", "known_error": "On oxides and halides with a U in our tests, it told rightly whether a magnet has a net moment or is an antiferromagnet in 158 of 184, missed measured ordered moments by 0.3 μB on average, and gave an order to 10 of 11 that really have none. Its competing phases and elements may have used any of our builds. Put on one zero, their energies agreed within 0.13 meV per atom in nine of ten, but about one magnetic run in fifty ended in another state."}, "notes": ["The moments are spins alone, and a site's is that within a sphere whose radius is about 0.4 of its atom's shortest bond.", "The values with spin–orbit coupling rest on a further run, with no atom moved and the spins started along c. All the others leave it out."], "caution": "Some of these results are doubtful; see the notes after them.", "values": {"magnetic_order": "ferromagnetic", "kind_of_order_is_decided_in_this_method": true, "net_moment_μB_per_formula_unit": 1.0, "magnetisation_T": 0.097, "site_moments_μB": {"Cr": 1.04, "O": -0.04}, "with_spin_orbit": {"sizes_of_spin_moments_μB": {"Cr": 1.04}, "net_spin_moment_μB_per_formula_unit": 1.0}, "without_it_on_the_same_k_points": {"sizes_of_spin_moments_μB": {"Cr": 1.04}, "net_spin_moment_μB_per_formula_unit": 1.0}, "list_of_orders": [{"order": "parallel spins", "energy_meV_per_magnetic_atom": 0}, {"order": "spins opposed in none of the Cr–Cr pairs at 5.20 Å and half at 5.93 Å", "energy_meV_per_magnetic_atom": 2.3}, {"order": "spins opposed in none of the Cr–Cr pairs at 5.20 Å and all at 5.93 Å", "energy_meV_per_magnetic_atom": 4.5}, {"order": "spins opposed in 2/3 of the Cr–Cr pairs at 5.20 Å and 1/3 at 5.93 Å", "energy_meV_per_magnetic_atom": 5.8}]}, "structure": {"cell": {"a": 5.202, "c": 10.238}, "sites": [["La", "2b", 0, 0, 0], ["Cr", "2c", "1/3", "2/3", 0.25], ["Sn", "2d", "2/3", "1/3", 0.25], ["O", "12i", 0.0251, 0.3908, 0.1441]], "relaxed_in": "r²SCAN+U (U = 1 eV on Cr)", "starting_structure": "a calculated one from the Open Quantum Materials Database"}, "ground_state": {"method": "r²SCAN+U", "program": "dft", "energy_above_hull_meV_per_atom": 171}, "notes_on_the_results": {"notes": ["By their coarse meshes of k-points, the list's energies can be several meV off.", "This is the lowest state found from seven collinear starts. The list's distances and energies, per Cr, are from rougher runs with fewer k-points, on the structure relaxed from parallel spins. With the full k-points, and relaxed only where that promised a gain, the best other state lies 2.3 meV per Cr higher. The list leaves out further states, from +6.3 up.", "The electrons with a U may settle in several states, and this is the lowest that a search found in this cell.", "In our tests on oxides of tetravalent or pentavalent Cr, so narrow a gap in r²SCAN with a U was typically a quarter of HSE06's. So it may be several times too narrow, though the only one that we could set against measurement was too wide."]}}